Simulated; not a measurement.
{"formula": "Pd3Pb2Se2", "space_group": "R-3m", "property": "plasma frequency and Fermi velocity", "method": {"name": "r²SCAN", "program": "The DFT code and BoltzTraP2 26.3.1", "known_error": "In our tests on 28 metals, its plasma frequencies missed the measured ones by 13% in the median and were mostly too high, most of all in the magnets Fe and FeSn, at 1.7 and 2.6 times the measured."}, "notes": ["BoltzTraP2 interpolated the bands from 7613 irreducible k-points. The sums over the Fermi surface are at 300 K, without spin–orbit coupling. The plasma frequency is Drude's, unscreened. All electrons are taken to have one mean free path λ, which isn't calculated. Correlations that make electrons heavier are left out.", "The remaining notes are on the crystal's structure and ground state.", "A real form can lie above another if it is made at high pressure or temperature. DFT can also misrank two forms, as r²SCAN puts rutile above anatase, and hcp Co above bcc."], "caution": "The crystal's structure or ground state is in some doubt; see the notes after the results.", "structure": {"cell": {"a": 6.002, "c": 14.629}, "sites": [["Pd", "9d", 0.5, 0, 0.5], ["Pb", "3a", 0, 0, 0], ["Pb", "3b", 0, 0, 0.5], ["Se", "6c", 0, 0, 0.2863]], "relaxed_in": "r²SCAN", "starting_structure": "a calculated one from the Materials Project"}, "values": {"plasma_frequency_eV": 2.08, "rms_fermi_velocity_1e5_m_per_s": 2.96, "resistivity_times_mean_free_path_1e-16_ohm_m2": 41.9, "lowest_plasma_frequency_eV": 2.05, "highest_plasma_frequency_eV": 2.16, "resistivity_times_mean_free_path_along_best_axis_1e-16_ohm_m2": 36.7, "resistivity_times_mean_free_path_along_worst_axis_1e-16_ohm_m2": 45.0}, "ground_state": {"method": "r²SCAN", "program": "dft", "energy_above_hull_meV_per_atom": 6, "magnetic_order": "none"}, "notes_on_the_results": {"notes": ["The plasma frequency is 2.05 eV in the ab plane and 2.16 along c, with a root mean square of 2.08. On their own k-mesh, these sums have 0.41 states per eV and atom at the Fermi level.", "The resistivity times λ is 45.0 × 10⁻¹⁶ Ω m² in the ab plane and 36.7 along c, with a harmonic mean of 41.9.", "The remaining notes are on the crystal's structure and ground state.", "The crystal lies 6 meV per atom above another structure of this formula, one built by analogy with a form of Pd₃Pb₂Te₂, in space group Pmmn."]}, "run_times": {"this_property": ["r²SCAN single point with band energies, 2 runs (7 atoms, 7×7×7 k-mesh): 19 s (bands at 65 k-points) and 25 s (bands at 146 k-points) on 4 vCPUs (AMD EPYC).", "r²SCAN single point with band energies, 14 runs (7 atoms, 7×7×7 k-mesh): from 11 s (bands at 320 k-points) to 35 s (bands at 1,523 k-points) on 16 vCPUs (AMD EPYC), summing to 4.8 min.", "BoltzTraP2, band interpolation and Boltzmann transport, 5 runs (7 atoms, 6 bands): from 7 s (65 irreducible k-points) to 47 s (2,736 irreducible k-points) on 4 vCPUs (AMD EPYC), summing to 78 s.", "BoltzTraP2, band interpolation and Boltzmann transport (7 atoms, 6 bands, 7,613 irreducible k-points): 5.0 min on 32 vCPUs (AMD EPYC).", "Together these used 4.1 vCPU-hours."]}}